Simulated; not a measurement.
{"formula": "TmAgSe2", "space_group": "P2_12_12_1", "property": "point defect", "of": {"defect": "interstitial Ag"}, "method": {"name": "HSE06 supercell at one k-point, with the atoms held where r²SCAN left them after a search in PBEsol, and corrected for its size", "program": "VASP 6.6.1, with our DFT code for the band gap and the permittivities, and pydefect 0.10.1 for the correction"}, "notes": ["Charges from +3 to −1 were calculated, in a supercell of 64 atoms whose images lie 10.8 Å apart. There, at one mean-value k-point, away from Γ, VASP relaxed ten defect structures with PBEsol, and then, with r²SCAN, the best at each charge that the defect held. A relaxation stops, often at its first step in the second functional, once it is predicted to gain under 4 meV more in the first or 8 meV in the second, and that gain is counted. One that runs out of steps may have up to 50 meV left. The size correction (after Kumagai and Oba) uses a static permittivity of 14.7 to 17.6 by axis.", "Where Ag has a partly filled d or f shell, its levels are less sure, since its structures and spins come from semilocal functionals, and a hybrid too can misplace such a shell.", "Only its likeliest places were calculated, so a lower one may have been missed. Only the nearest neighbours are listed, so longer bonds may be left out.", "A shallow level's depth isn't the hybrid's own, since the model takes its mass and permittivity from the study in r²SCAN.", "The remaining notes are on the crystal's structure and ground state.", "Tm is calculated as trivalent, with its 4f electrons held in the core, so their moment and levels are left out. Its PAW file is pslibrary's, regenerated with an added f projector that was set by agreement with VASP.", "Tm's empty 4f level may really lie below the conduction band, and narrow the gap.", "r²SCAN puts Cu's and Ag's filled d levels too high, so such a compound's gap is typically 0.6 to 1.1 eV too narrow, and can close."], "structure": {"cell": {"a": 4.169, "b": 6.803, "c": 13.614}, "sites": [["Ag", "4a", 0.0122, 0.208, 0.3761], ["Tm", "4a", 0.2275, 0.7098, 0.3715], ["Se", "4a", 0.2271, 0.585, 0.7258], ["Se", "4a", 0.2324, 0.9846, 0.5276]], "relaxed_in": "r²SCAN", "starting_structure": "a calculated one from the Materials Project"}, "values": {"host_band_gap_eV": 2.05, "stable_charges": [1, 0], "transition_levels": [{"charges": "+1/0", "above_valence_band_eV": 2.01, "below_conduction_band_eV": 0.04, "kind": "shallow donor"}]}, "ground_state": {"method": "r²SCAN", "program": "our DFT code", "energy_above_hull_meV_per_atom": 5, "magnetic_order_without_4f_moments": "none"}, "notes_on_the_results": {"notes": ["VASP then ran HSE06 on three of the defect's structures and on the perfect cell, with the atoms held. Those are the states that were stable in r²SCAN or might become so, with any other spin that lay lowest in PBEsol but that neither of the two could hold, and the hybrid hasn't tested any other charge. The valence-band top is the perfect cell's highest level, moved by r²SCAN's step from its k-point to the true top, and the gap of 2.1 eV is HSE06's by our DFT code. The 4f electrons of Tm are held in the core, so any band edge, level or trapping that they would bring is left out.", "As the Fermi level rises through the gap, the defect's charge goes from +1 to 0. (+1/0) is shallow: no deeper state of its electron was found, and a hydrogen-like model with a calculated band mass of 0.81 free-electron masses binds it by roughly 0.041 eV. No negative state was found to be stable in the gap (though the crossing (+1/−1) lies only 0.16 eV inside the conduction band).", "Counting from the valence-band top, the study from r²SCAN's energies, in the same gap, has (+1/0) shallow, about 0.041 eV from the conduction-band bottom by a hydrogen-like model.", "At a charge of +1, it has 4 Se at 2.64 to 2.87 Å and 3 Ag at 2.81 to 2.98 Å, and one Ag atom has moved 1.3 Å away from it.", "The remaining notes are on the crystal's structure and ground state.", "The crystal lies 5 meV per atom above another structure of this formula, one built by analogy with a form of TmAgTe₂, in space group P-42_1m."], "on_the_method": {"known_error": "This sort of defect wasn't checked systematically, but donors' levels deeper than 0.1 eV were 0.3 eV from measured ones on average, and anion vacancies' 0.5 eV."}}, "run_times": {"this_property": ["Our DFT code, r²SCAN single point (16 atoms, 24 k-points): 23 s on 4 vCPUs (AMD EPYC).", "Our DFT code, HSE06 single point with band energies (16 atoms, 24 k-points, bands at 2 k-points): 3.6 min on 16 vCPUs (AMD EPYC).", "Our DFT code, r²SCAN single point with band energies (16 atoms, 64 k-points, bands at 4 k-points): 29 s on 4 vCPUs (AMD EPYC).", "Our DFT code, r²SCAN DFPT Γ-point phonons, permittivity and Born charges with their ground state (16 atoms, 48 k-points, 960-point k-mesh for the field's response in a reduced basis): 4.7 min on one H100 GPU.", "pydefect, finite-size charge corrections, 12 runs: 2 to 3 s each on 4 vCPUs, summing to 33 s.", "Its runs, timed or not, include those on the perfect crystal, and the semilocal search for the defect's structures."]}}